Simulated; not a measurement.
{"formula": "Sc3ZrPt2", "space_group": "Pmc2_1", "property": "orbital make-up of the electronic states", "method": {"name": "r²SCAN, with Löwdin's projections of the states", "program": "our DFT code", "known_error": "In our tests on 61 crystals, our DFT code and VASP agreed within 0.05 eV on a centre and 1 point on a share nine times in ten, but another choice of orbitals often changes a share by 10 to 60% of itself, and typically moves a centre by 0.1 eV, or by 0.3 for an early metal's d and 0.7 for a metal's p."}, "notes": ["Our DFT code projects the states on free atoms' orbitals, made orthogonal by Löwdin's method, and our own script averages over energy, so counts and shares are approximate.", "A shell's centre is the mean energy of the middle 80% of its filled states, over all its element's atoms, and its marks are the means around their 10% and 90% points. Its count includes its share of the bonds, so a formally empty shell has one too.", "Energies are from the Fermi level, and states are counted down to −12 eV, or −17 for Sc 3d and Zr 4d. A shell may have gaps between its marks, so its centre is a mean and needn't be a level. Weight in a distant band can pull a mark far out, and the centre too.", "Densities of states are of both spins, and are converged to about 5%, except beside narrow peaks and in dips. Those at the Fermi level are averaged over about 0.1 eV, so beside a steep edge they take in its tail.", "The rest of the states lies in shells that aren't named, such as most elements' outer s, or in no orbital, as between the atoms. Most metals' empty p shells aren't projected on, so their neighbours' counts and shares take in part of that weight.", "The d shell of Sc is wide enough to take in part of the neighbours' states, so its weight in the filled states and at the Fermi level can be too high.", "These states are calculated without spin–orbit coupling, which would split Pt 5d."], "values": {"filled_shells": {"Sc 3d": {"electrons_per_atom": 1.8, "centre_eV": -1.93, "lower_mark_eV": -4.4, "upper_mark_eV": -0.2}, "Zr 4d": {"electrons_per_atom": 3.0, "centre_eV": -2.04, "lower_mark_eV": -4.6, "upper_mark_eV": -0.3}, "Pt 5d": {"electrons_per_atom": 8.9, "centre_eV": -3.95, "lower_mark_eV": -4.5, "upper_mark_eV": -3.4}}, "states_at_the_fermi_level_per_eV_per_atom": 0.86, "mean_states_per_eV_per_atom_in_ranges_from_the_fermi_level": {"−1.5 to 0 eV": 0.7, "−0.3 to 0 eV": 0.85, "0 to 0.3 eV": 0.84, "0 to 1.5 eV": 1.02}, "shares_at_the_fermi_level_percent": {"Sc 3d": 50, "Zr 4d": 20, "Pt 5d": 5, "the rest": 25}, "states_at_the_fermi_level_per_eV_per_atom_of_its_element": {"Sc 3d": 0.87, "Zr 4d": 1.02, "Pt 5d": 0.14}}, "structure": {"cell": {"a": 4.523, "b": 8.252, "c": 6.548}, "sites": [["Sc", "2a", 0, 0.0758, 0], ["Sc", "2a", 0, 0.3266, 0.3648], ["Sc", "2b", 0.5, 0.1681, 0.6595], ["Zr", "2b", 0.5, 0.4237, 0.0204], ["Pt", "2a", 0, 0.3468, 0.7761], ["Pt", "2b", 0.5, 0.1562, 0.2514]], "relaxed_in": "r²SCAN", "starting_structure": "a calculated one from the Alexandria database"}, "ground_state": {"method": "r²SCAN", "program": "our DFT code", "energy_above_hull_meV_per_atom": 18, "magnetic_order": "none"}, "notes_on_the_results": {"notes": ["Within 1.5 eV of the Fermi level the density of states, per eV and atom and averaged over about 0.1 eV, is highest (2.04) at +1.45 eV. Within 1.5 eV of the Fermi level it is lowest (0.32) at −1.35 eV."]}, "run_times": {"this_property": ["Our DFT code, r²SCAN single point with density of states (12 atoms, 240 k-points, 1,200-point k-mesh for the density of states): 53 s on 16 vCPUs (AMD EPYC)."]}}